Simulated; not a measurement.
{"formula": "BaCaTe2", "space_group": "Pmmn", "property": "effective masses", "method": {"name": "r²SCAN+rVV10 without spin–orbit coupling or phonons, as the bare bands' conductivity masses, averaged over each edge's carriers at 300 K", "program": "The DFT code and BoltzTraP2 26.3.1", "known_error": "In our tests against HSE06 with spin–orbit coupling, r²SCAN's mean masses were 8% off for the electrons of 12 semiconductors and 13% off for the holes of nine, which were mostly too light."}, "notes": ["A carrier's mass is the harmonic mean over directions.", "The distance to the next band is the least at one k-point, among the states within 0.1 eV of the edge.", "Spin–orbit coupling on its heavy atoms can change the masses markedly.", "The remaining notes are on the crystal's structure and ground state.", "The gap in r²SCAN+rVV10 is typically 20 to 30% too narrow, by our tests.", "With spin–orbit coupling a gap in r²SCAN+rVV10 is usually too narrow, so it needn't be nearer the real one than the gap without."], "caution": "The crystal's structure or ground state is in some doubt; see the notes after the results.", "values": {"electron_mass_mₑ": 0.39, "electron_masses_by_direction_mₑ": {"along a": 0.36, "along b": 0.4, "along c": 0.4}, "electron_density_of_states_mass_mₑ": 0.93, "effective_density_of_conduction_states_at_300_K_per_cm3": 2.2e+19, "conduction_bottom_at": "Γ", "distance_to_the_next_conduction_band_eV": 0.0, "hole_mass_mₑ": 0.61, "hole_masses_by_direction_mₑ": {"along b": 0.44, "along c": 0.74, "along a": 0.78}, "hole_density_of_states_mass_mₑ": 0.89, "effective_density_of_valence_states_at_300_K_per_cm3": 2.1e+19, "valence_top_at": "Γ", "distance_to_the_next_valence_band_eV": 0.0}, "structure": {"origin_choice": 2, "cell": {"a": 4.689, "b": 6.768, "c": 9.477}, "sites": [["Ba", "2a", 0.25, 0.25, 0.1304], ["Ca", "2a", 0.25, 0.25, 0.6202], ["Te", "2b", 0.25, 0.75, 0.1448], ["Te", "2b", 0.25, 0.75, 0.6054]], "relaxed_in": "r²SCAN+rVV10", "starting_structure": "a calculated one from the Alexandria database"}, "ground_state": {"method": "r²SCAN+rVV10", "program": "dft", "energy_above_hull_meV_per_atom": 39, "magnetic_order": "none"}, "notes_on_the_results": {"notes": ["The remaining notes are on the crystal's structure and ground state.", "Another structure of this formula, one from Alexandria in space group R-3m, lies 13 meV per atom below the crystal."]}, "run_times": {"this_property": ["r²SCAN+rVV10 single point with band energies (8 atoms, 36 k-points, bands at 45 k-points): 15 s on 4 vCPUs (AMD EPYC).", "r²SCAN+rVV10 single point with band energies, 5 runs (8 atoms, 36 k-points): from 9 s (bands at 170 k-points) to 14 s (bands at 320 k-points) on 16 vCPUs (AMD EPYC), summing to 58 s.", "BoltzTraP2, band interpolation and Boltzmann transport (8 atoms, 5 bands, 689 irreducible k-points): 18 s on 4 vCPUs (AMD EPYC).", "Together these used 18 vCPU-minutes."]}}